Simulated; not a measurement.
{"formula": "NbV2Al", "space_group": "Fm-3m", "property": "magnetocrystalline anisotropy and orbital moments", "method": {"name": "r²SCAN with spin–orbit coupling, by second variation with a local stand-in for r²SCAN's exchange–correlation kernel in the spins' response", "program": "dft", "known_error": "Our tests hardly cover such a crystal, and so don't give its error."}, "notes": ["In the calculated order, spins are opposed in all of the V–V pairs at 3.14 Å and in none at 4.44 Å. The real crystal's pattern can be another.", "The crystal and its order are cubic, so to second order in the coupling no direction is favoured. The fourth-order constant that is left isn't calculated.", "Orbital moments are means over a site's atoms, within atomic spheres, in second variation, and positive where parallel to the atom's spin.", "The finest k-mesh has 216 points, with 47 empty bands and a smearing of 0.05 eV.", "The remaining notes are on the crystal's structure and ground state.", "In an intermetallic compound, boride, carbide or silicide of a transition metal, the gap in r²SCAN can be too wide as well as too narrow.", "r²SCAN can choose the wrong magnetic order, or give one to a crystal that really has none."], "caution": "Some of these results are doubtful; see the notes after them.", "values": {"anisotropy_constant_MJ_per_m3": null, "orbital_moments_μB": {"spins along a": {"V": -0.027}}}, "structure": {"cell": {"a": 6.282}, "sites": [["Nb", "4a", 0, 0, 0], ["V", "8c", 0.25, 0.25, 0.25], ["Al", "4b", 0.5, 0.5, 0.5]], "relaxed_in": "r²SCAN", "starting_structure": "a calculated one from the Alexandria database"}, "ground_state": {"method": "r²SCAN", "program": "dft", "energy_above_hull_meV_per_atom": 0, "magnetic_order": "antiferromagnetic"}, "notes_on_the_results": {"notes": ["These values may be far off, even in sign, since it is an insulator whose V has 0 of one spin's d orbitals, and none of the other's, over 80% full.", "Spin–orbit coupling is added to the collinear state by second variation. In r²SCAN the spin moments within atomic spheres are V ±2.09 μB. Without spin–orbit coupling, and on a rough k-mesh, the gap is about 1.0 eV."]}, "run_times": {"this_property": ["r²SCAN single point with force-theorem magnetic anisotropy (4 atoms, 6×6×6 k-mesh, spin-polarised): 16 s on 4 vCPUs (AMD EPYC)."]}}